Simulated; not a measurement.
{"series": "Monolayers with Re as an adatom", "what_changes": "the host", "about": "These values are gathered from the members' own records, and the series may have further members that aren't given here. A pair of members is compared in the methods that have both. The methods disagree on it if two put it in opposite orders, each by more than any stated margin, and it's otherwise too close to tell if one is within that margin. Signs are counted likewise. A percentage is null where the mean size is within the margin. Agreement between methods doesn't show that they're right.", "quantities": [{"quantity": "the neutral defect's formation energy, with every element from its own phase, in eV", "methods_and_checks": ["Plane-wave DFT, of single defects or pairs in free-standing monolayers, in cells of 72 to 252 sites at Γ, with no spin–orbit coupling. Each charge's lowest shape and spin was searched for, and charged cells are corrected to a lone defect. HSE06, r²SCAN+rVV10 and rev-vdW-DF2 are relaxed on their own lattices. The screened hybrid, whose exact exchange follows the sheet's screening, is a single point on HSE06's structure. X_Y is X on a site of Y, v a vacancy, ad an adatom and i an interstitial. The levels missed their lab check, by about 15% of the gap against 12 that were measured on substrates, and ordered those no better than chance. HSE06's type of doping was right in 24 of 26 cases. No formation energy was checked against a measurement."], "members": [{"member": "Re_ad in MoS₂", "note": "Its reservoir is a metal that HSE06 suits poorly. At the charge 0 the same atoms were 1.3 eV lower as another defect, in HSE06, which isn't counted.", "HSE06": 5.86, "r²SCAN+rVV10": 5.85, "rev-vdW-DF2": 5.72}, {"member": "Re_ad in WS₂", "note": "Its reservoir is a metal that HSE06 suits poorly. At the charge 0, r²SCAN+rVV10 has another shape or spin than HSE06, and rev-vdW-DF2 starts from that. At the charge 0 the same atoms were 1.7 eV lower as another defect, in HSE06, which isn't counted.", "HSE06": 6.63, "r²SCAN+rVV10": 6.78, "rev-vdW-DF2": 6.74}, {"member": "Re_ad in WSe₂", "note": "Its reservoir is a metal that HSE06 suits poorly. At the charge 0 the same atoms were 1.5 eV lower as another defect, in HSE06, which isn't counted.", "HSE06": 6.09, "r²SCAN+rVV10": 6.1, "rev-vdW-DF2": 5.85}, {"member": "Re_ad in MoSe₂", "note": "Its reservoir is a metal that HSE06 suits poorly. At the charge 0 the same atoms were 1.2 eV lower as another defect, in HSE06, which isn't counted.", "HSE06": 5.6, "r²SCAN+rVV10": 5.62, "rev-vdW-DF2": 5.45}, {"member": "Re_ad in MoTe₂", "note": "Its reservoir is a metal that HSE06 suits poorly. At the charge 0 the same atoms were 3.4 eV lower as another defect, in HSE06, which isn't counted.", "HSE06": 6.28, "r²SCAN+rVV10": 6.45, "rev-vdW-DF2": 6.52}, {"member": "Re_ad in h-BN", "note": "Its reservoir is a metal that HSE06 suits poorly. At the charge 0, r²SCAN+rVV10 has another shape or spin than HSE06, and rev-vdW-DF2 starts from that.", "HSE06": 6.81, "r²SCAN+rVV10": 7.74, "rev-vdW-DF2": 7.89}, {"member": "Re_ad in InSe", "note": "Its reservoir is a metal that HSE06 suits poorly.", "HSE06": 4.91, "r²SCAN+rVV10": 5.09, "rev-vdW-DF2": 4.71}, {"member": "Re_ad in phosphorene", "note": "Its reservoir is a metal that HSE06 suits poorly. In HSE06 the neutral adatom has moved one of the sheet's atoms 1.3 Å off its site, so this isn't a plain adatom's value.", "HSE06": 3.16, "r²SCAN+rVV10": 3.25, "rev-vdW-DF2": 3.05}, {"member": "Re_ad in HfS₂", "note": "Its reservoir is a metal that HSE06 suits poorly.", "HSE06": 3.83, "r²SCAN+rVV10": 4.06, "rev-vdW-DF2": 3.77}, {"member": "Re_ad in PtSe₂", "note": "Its reservoir is a metal that HSE06 suits poorly. The defect overlaps its images, so this value depends on the cell's size. In r²SCAN+rVV10 it moves by +0.16 eV from Γ to the zone's boundary. In HSE06 the neutral adatom has moved one of the sheet's atoms 1.4 Å off its site, so this isn't a plain adatom's value. At the charge 0 the same atoms were 1.4 eV lower as another defect, in HSE06, which isn't counted.", "HSE06": 4.1, "r²SCAN+rVV10": 4.07}, {"member": "Re_ad in SnS₂", "note": "Its reservoir is a metal that HSE06 suits poorly. At the charge 0 the adatom has sunk in and pushed the atom under it towards the other face, nearly as a split interstitial, so this isn't a plain adatom's value. At the charge 0 the same atoms were 0.7 eV lower as another defect, in HSE06, which isn't counted.", "HSE06": 3.17, "r²SCAN+rVV10": 3.13, "rev-vdW-DF2": 2.39}], "agreement": {"margin": 0.1, "all methods": {"on_each_member's_sign": {"agree": 11, "disagree": 0}, "on_each_pair's_order": {"agree": 53, "disagree": 0, "too_close_to_tell": 2}}, "r²SCAN+rVV10 against HSE06": {"on_each_member's_sign": {"agree": 11, "disagree": 0}, "on_each_pair's_order": {"agree": 53, "disagree": 0, "too_close_to_tell": 2}, "mean_difference": 0.155, "mean_absolute_difference_as_percent_of_the_mean_size": 3.3, "mean_absolute_difference_in_changes_between_members_as_percent_of_their_mean_size": 15.6}, "rev-vdW-DF2 against HSE06": {"on_each_member's_sign": {"agree": 10, "disagree": 0}, "on_each_pair's_order": {"agree": 44, "disagree": 0, "too_close_to_tell": 1}, "mean_difference": -0.025, "mean_absolute_difference_as_percent_of_the_mean_size": 5.9, "mean_absolute_difference_in_changes_between_members_as_percent_of_their_mean_size": 30.0}}}, {"quantity": "the (+1/0) level, in eV above the middle of each method's own gap", "methods_and_checks": ["Plane-wave DFT, of single defects or pairs in free-standing monolayers, in cells of 72 to 252 sites at Γ, with no spin–orbit coupling. Each charge's lowest shape and spin was searched for, and charged cells are corrected to a lone defect. HSE06, r²SCAN+rVV10 and rev-vdW-DF2 are relaxed on their own lattices. The screened hybrid, whose exact exchange follows the sheet's screening, is a single point on HSE06's structure. X_Y is X on a site of Y, v a vacancy, ad an adatom and i an interstitial. The levels missed their lab check, by about 15% of the gap against 12 that were measured on substrates, and ordered those no better than chance. HSE06's type of doping was right in 24 of 26 cases. No formation energy was checked against a measurement."], "members": [{"member": "Re_ad in MoS₂", "note": "HSE06's gap is 2.22 eV. At the charge +1, r²SCAN+rVV10 has another shape or spin than HSE06, and rev-vdW-DF2 starts from that. At the charge +1 the same atoms were 1.5 eV lower as another defect, in r²SCAN+rVV10's rough search, which isn't counted. At the charge 0 the same atoms were 1.3 eV lower as another defect, in HSE06, which isn't counted.", "HSE06": -0.27, "screened hybrid": -0.35, "r²SCAN+rVV10": -0.33, "rev-vdW-DF2": -0.31}, {"member": "Re_ad in WS₂", "note": "HSE06's gap is 2.36 eV. At the charge 0, r²SCAN+rVV10 has another shape or spin than HSE06, and rev-vdW-DF2 starts from that. At the charge +1 the same atoms were 1.1 eV lower as another defect, in r²SCAN+rVV10's rough search, which isn't counted. At the charge 0 the same atoms were 1.7 eV lower as another defect, in HSE06, which isn't counted.", "HSE06": 0.06, "screened hybrid": -0.03, "r²SCAN+rVV10": -0.27, "rev-vdW-DF2": -0.89}, {"member": "Re_ad in WSe₂", "note": "HSE06's gap is 2.08 eV. At the charge +1 the same atoms were 1.7 eV lower as another defect, in r²SCAN+rVV10's rough search, which isn't counted. At the charge 0 the same atoms were 1.5 eV lower as another defect, in HSE06, which isn't counted.", "HSE06": -0.59, "screened hybrid": -0.57, "r²SCAN+rVV10": -0.56, "rev-vdW-DF2": -0.55}, {"member": "Re_ad in MoSe₂", "note": "HSE06's gap is 1.98 eV. At the charge +1 the same atoms were 1.4 eV lower as another defect, in HSE06, which isn't counted. At the charge 0 the same atoms were 1.2 eV lower as another defect, in HSE06, which isn't counted.", "HSE06": -0.55, "screened hybrid": -0.5, "r²SCAN+rVV10": -0.49, "rev-vdW-DF2": -0.47}, {"member": "Re_ad in MoTe₂", "note": "HSE06's gap is 1.57 eV. At the charge 0 the same atoms were 3.4 eV lower as another defect, in HSE06, which isn't counted.", "HSE06": -0.07, "screened hybrid": -0.16, "r²SCAN+rVV10": -0.32, "rev-vdW-DF2": -0.72}, {"member": "Re_ad in h-BN", "note": "HSE06's gap is 5.67 eV. At the charge 0, r²SCAN+rVV10 has another shape or spin than HSE06, and rev-vdW-DF2 starts from that.", "HSE06": -1.81, "screened hybrid": -1.46, "r²SCAN+rVV10": -1.76, "rev-vdW-DF2": -2.01}, {"member": "Re_ad in InSe", "note": "HSE06's gap is 2.27 eV.", "HSE06": -0.02, "screened hybrid": 0.02, "r²SCAN+rVV10": -0.16, "rev-vdW-DF2": -0.23}, {"member": "Re_ad in phosphorene", "note": "HSE06's gap is 1.60 eV. In HSE06 the neutral adatom has moved one of the sheet's atoms 1.3 Å off its site, so this isn't a plain adatom's value. At the charge +1 the carrier is lower when spread over the cell in r²SCAN+rVV10, where a higher state that holds it is counted. At the charge +1 the same atoms were 1.6 eV lower as another defect, in r²SCAN+rVV10's rough search, which isn't counted.", "HSE06": -0.99, "screened hybrid": -0.99, "r²SCAN+rVV10": -0.89, "rev-vdW-DF2": -0.7}, {"member": "Re_ad in HfS₂", "note": "HSE06's gap is 2.18 eV.", "HSE06": 0.16, "screened hybrid": 0.12, "r²SCAN+rVV10": 0.12, "rev-vdW-DF2": 0.13}, {"member": "Re_ad in PtSe₂", "note": "HSE06's gap is 1.98 eV. In HSE06 the neutral adatom has moved one of the sheet's atoms 1.4 Å off its site, so this isn't a plain adatom's value. At the charge 0 the same atoms were 1.4 eV lower as another defect, in HSE06, which isn't counted.", "HSE06": -0.12, "screened hybrid": -0.07, "r²SCAN+rVV10": -0.13}, {"member": "Re_ad in SnS₂", "note": "HSE06's gap is 2.52 eV. At the charges +1 and 0 the adatom has sunk in and pushed the atom under it towards the other face, nearly as a split interstitial, so this isn't a plain adatom's value. At the charge +1, r²SCAN+rVV10 has another shape or spin than HSE06, and rev-vdW-DF2 starts from that. At the charge 0 the same atoms were 0.7 eV lower as another defect, in HSE06, which isn't counted.", "HSE06": 0.54, "screened hybrid": 0.6, "r²SCAN+rVV10": 0.33, "rev-vdW-DF2": 0.26}], "agreement": {"margin": 0.1, "all methods": {"on_each_member's_sign": {"agree": 7, "disagree": 0, "too_close_to_tell": 4}, "on_each_pair's_order": {"agree": 37, "disagree": 9, "too_close_to_tell": 9}}, "screened hybrid against HSE06": {"on_each_member's_sign": {"agree": 7, "disagree": 0, "too_close_to_tell": 4}, "on_each_pair's_order": {"agree": 47, "disagree": 0, "too_close_to_tell": 8}, "mean_difference": 0.0245, "mean_absolute_difference_as_percent_of_the_mean_size": 16.8, "mean_absolute_difference_in_changes_between_members_as_percent_of_their_mean_size": 17.4}, "r²SCAN+rVV10 against HSE06": {"on_each_member's_sign": {"agree": 8, "disagree": 0, "too_close_to_tell": 3}, "on_each_pair's_order": {"agree": 45, "disagree": 1, "too_close_to_tell": 9}, "mean_difference": -0.0727, "mean_absolute_difference_as_percent_of_the_mean_size": 24.7, "mean_absolute_difference_in_changes_between_members_as_percent_of_their_mean_size": 23.3}, "rev-vdW-DF2 against HSE06": {"on_each_member's_sign": {"agree": 7, "disagree": 0, "too_close_to_tell": 3}, "on_each_pair's_order": {"agree": 31, "disagree": 8, "too_close_to_tell": 6}, "mean_difference": -0.195, "mean_absolute_difference_as_percent_of_the_mean_size": 54.7, "mean_absolute_difference_in_changes_between_members_as_percent_of_their_mean_size": 54.2}}}, {"quantity": "the (0/-1) level, in eV above the middle of each method's own gap", "methods_and_checks": ["Plane-wave DFT, of single defects or pairs in free-standing monolayers, in cells of 72 to 252 sites at Γ, with no spin–orbit coupling. Each charge's lowest shape and spin was searched for, and charged cells are corrected to a lone defect. HSE06, r²SCAN+rVV10 and rev-vdW-DF2 are relaxed on their own lattices. The screened hybrid, whose exact exchange follows the sheet's screening, is a single point on HSE06's structure. X_Y is X on a site of Y, v a vacancy, ad an adatom and i an interstitial. The levels missed their lab check, by about 15% of the gap against 12 that were measured on substrates, and ordered those no better than chance. HSE06's type of doping was right in 24 of 26 cases. No formation energy was checked against a measurement."], "members": [{"member": "Re_ad in MoS₂", "note": "HSE06's gap is 2.22 eV. At the charge 0 the same atoms were 1.3 eV lower as another defect, in HSE06, which isn't counted. At the charge -1 the same atoms were 1.4 eV lower as another defect, in r²SCAN+rVV10's rough search, which isn't counted.", "HSE06": 0.69, "screened hybrid": 0.73, "r²SCAN+rVV10": 0.64, "rev-vdW-DF2": 0.56}, {"member": "Re_ad in WS₂", "note": "HSE06's gap is 2.36 eV. At the charge 0, r²SCAN+rVV10 has another shape or spin than HSE06, and rev-vdW-DF2 starts from that. At the charge 0 the same atoms were 1.7 eV lower as another defect, in HSE06, which isn't counted. At the charge -1 the same atoms were 1.7 eV lower as another defect, in r²SCAN+rVV10's rough search, which isn't counted.", "HSE06": 0.78, "screened hybrid": 0.69, "r²SCAN+rVV10": 0.66, "rev-vdW-DF2": 0.48}, {"member": "Re_ad in WSe₂", "note": "HSE06's gap is 2.08 eV. At the charge 0 the same atoms were 1.5 eV lower as another defect, in HSE06, which isn't counted. At the charge -1 the same atoms were 0.9 eV lower as another defect, in r²SCAN+rVV10's rough search, which isn't counted.", "HSE06": 0.21, "screened hybrid": 0.25, "r²SCAN+rVV10": 0.22, "rev-vdW-DF2": 0.18}, {"member": "Re_ad in MoSe₂", "note": "HSE06's gap is 1.98 eV. At the charge 0 the same atoms were 1.2 eV lower as another defect, in HSE06, which isn't counted. At the charge -1 the same atoms were 2.6 eV lower as another defect, in r²SCAN+rVV10's rough search, which isn't counted.", "HSE06": 0.27, "screened hybrid": 0.33, "r²SCAN+rVV10": 0.29, "rev-vdW-DF2": 0.23}, {"member": "Re_ad in MoTe₂", "note": "HSE06's gap is 1.57 eV. At the charge 0 the same atoms were 3.4 eV lower as another defect, in HSE06, which isn't counted. At the charge -1 the same atoms were 2.9 eV lower as another defect, in HSE06, which isn't counted.", "HSE06": 0.53, "screened hybrid": 0.49, "r²SCAN+rVV10": 0.46, "rev-vdW-DF2": 0.32}, {"member": "Re_ad in h-BN", "note": "HSE06's gap is 5.67 eV. At the charge 0, r²SCAN+rVV10 has another shape or spin than HSE06, and rev-vdW-DF2 starts from that.", "HSE06": 2.2, "screened hybrid": 2.42, "r²SCAN+rVV10": 1.55, "rev-vdW-DF2": 1.53}, {"member": "Re_ad in InSe", "note": "HSE06's gap is 2.27 eV. At the charge -1 the same atoms were 0.3 eV lower as another defect, in r²SCAN+rVV10, which isn't counted.", "HSE06": 1.04, "screened hybrid": 1.01, "r²SCAN+rVV10": 0.96, "rev-vdW-DF2": 0.99}, {"member": "Re_ad in phosphorene", "note": "HSE06's gap is 1.60 eV. In HSE06 the neutral adatom has moved one of the sheet's atoms 1.3 Å off its site, so this isn't a plain adatom's value. At the charge -1 the same atoms were 1.2 eV lower as another defect, in r²SCAN+rVV10's rough search, which isn't counted.", "HSE06": 0.41, "screened hybrid": 0.39, "r²SCAN+rVV10": 0.36, "rev-vdW-DF2": 0.36}, {"member": "Re_ad in HfS₂", "note": "HSE06's gap is 2.18 eV.", "HSE06": 0.55, "screened hybrid": 0.49, "r²SCAN+rVV10": 0.47, "rev-vdW-DF2": 0.48}, {"member": "Re_ad in PtSe₂", "note": "HSE06's gap is 1.98 eV. In HSE06 the neutral adatom has moved one of the sheet's atoms 1.4 Å off its site, so this isn't a plain adatom's value. At the charge 0 the same atoms were 1.4 eV lower as another defect, in HSE06, which isn't counted. At the charge -1 the same atoms were 0.7 eV lower as another defect, in r²SCAN+rVV10's rough search, which isn't counted.", "HSE06": 0.62, "screened hybrid": 0.68}, {"member": "Re_ad in SnS₂", "note": "HSE06's gap is 2.52 eV. At the charges 0 and -1 the adatom has sunk in and pushed the atom under it towards the other face, nearly as a split interstitial, so this isn't a plain adatom's value. At the charge -1, r²SCAN+rVV10 has another shape or spin than HSE06, and rev-vdW-DF2 starts from that. At the charge 0 the same atoms were 0.7 eV lower as another defect, in HSE06, which isn't counted.", "HSE06": 1.15, "screened hybrid": 1.2, "r²SCAN+rVV10": 1.06, "rev-vdW-DF2": 0.89}], "agreement": {"margin": 0.1, "all methods": {"on_each_member's_sign": {"agree": 11, "disagree": 0}, "on_each_pair's_order": {"agree": 41, "disagree": 0, "too_close_to_tell": 14}}, "screened hybrid against HSE06": {"on_each_member's_sign": {"agree": 11, "disagree": 0}, "on_each_pair's_order": {"agree": 45, "disagree": 0, "too_close_to_tell": 10}, "mean_difference": 0.0209, "mean_absolute_difference_as_percent_of_the_mean_size": 8.4, "mean_absolute_difference_in_changes_between_members_as_percent_of_their_mean_size": 15.9}, "r²SCAN+rVV10 against HSE06": {"on_each_member's_sign": {"agree": 10, "disagree": 0}, "on_each_pair's_order": {"agree": 39, "disagree": 0, "too_close_to_tell": 6}, "mean_difference": -0.116, "mean_absolute_difference_as_percent_of_the_mean_size": 15.6, "mean_absolute_difference_in_changes_between_members_as_percent_of_their_mean_size": 25.8}, "rev-vdW-DF2 against HSE06": {"on_each_member's_sign": {"agree": 10, "disagree": 0}, "on_each_pair's_order": {"agree": 37, "disagree": 0, "too_close_to_tell": 8}, "mean_difference": -0.181, "mean_absolute_difference_as_percent_of_the_mean_size": 23.1, "mean_absolute_difference_in_changes_between_members_as_percent_of_their_mean_size": 32.6}}}]}